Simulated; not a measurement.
{"formula": "Rb2Hg3S4", "space_group": "Ibam", "property": "point defect", "of": {"defect": "La on Hg's site", "site": ["Hg", "8g", 0, 0.3435, 0.25]}, "method": {"name": "HSE06 supercell at one k-point, with the atoms held where r²SCAN+rVV10 left them after a search in PBEsol, and corrected for its size", "program": "VASP 6.6.1, with our DFT code for the band gap and the permittivities, and pydefect 0.10.1 for the correction"}, "notes": ["Charges from +2 to −1 were calculated, in a supercell of 54 atoms whose images lie 11.3 Å apart. There, at one mean-value k-point, away from Γ, VASP relaxed 13 defect structures with PBEsol, and then, with r²SCAN+rVV10, the best at each charge that the defect held. A relaxation stops, often at its first step in the second functional, once it is predicted to gain under 4 meV more in the first or 8 meV in the second, and that gain is counted. One that runs out of steps may have up to 50 meV left. The size correction (after Kumagai and Oba) uses a static permittivity of 9 to 28 by axis. Of two sites it is on the one that is lowest at a charge of +1, by 0.66 eV in PBEsol. Its other charges were started only there, and on another site its levels may differ.", "This La has its usual valence at a charge of +1, so at −1 the last electrons may be trapped on the host's atoms beside it. Only the nearest neighbours are listed, so longer bonds may be left out.", "The remaining notes are on the crystal's structure and ground state.", "The gap in r²SCAN+rVV10 is typically 20 to 30% too narrow, by our tests."], "caution": "Some of these results are doubtful; see the notes after them.", "values": {"host_band_gap_eV": 2.73, "stable_charges": null, "transition_levels": [{"charges": "+1/-1", "above_valence_band_eV": null, "below_conduction_band_eV": null}]}, "structure": {"cell": {"a": 6.2, "b": 11.28, "c": 14.029}, "sites": [["Rb", "8j", 0.2379, 0.3797, 0], ["Hg", "4a", 0, 0, 0.25], ["Hg", "8g", 0, 0.3435, 0.25], ["S", "16k", 0.2256, 0.1316, 0.1354]], "relaxed_in": "r²SCAN+rVV10", "starting_structure": "a calculated one from the Open Quantum Materials Database"}, "ground_state": {"method": "r²SCAN+rVV10", "program": "our DFT code", "energy_above_hull_meV_per_atom": 0, "magnetic_order": "none"}, "notes_on_the_results": {"notes": ["VASP then ran HSE06 on five of the defect's structures and on the perfect cell, with the atoms held. Those are the states that were stable in r²SCAN or might become so, with any other spin that lay lowest in PBEsol but that neither of the two could hold, and the hybrid hasn't tested any other charge. The valence-band top is the perfect cell's highest level, moved by r²SCAN's step from its k-point to the true top, and the gap of 2.7 eV is HSE06's by our DFT code. These values leave out spin–orbit coupling, which hardly changes the ground state's gap.", "A charge of +2 isn't counted, since its last carriers are probably the band's own, which only so small a cell holds near the defect.", "As the Fermi level rises through the gap, the defect's charge seems to go from +2 to +1, then −1. (+2/+1) isn't settled, and came out 0.04 eV above the valence-band top and 2.68 eV below the conduction-band bottom. (+1/−1) isn't settled: at a charge of 0, the study in r²SCAN, with self-interaction taken out, traps its electron, and the hybrid binds it less than that study does, and by under 0.6 eV if at all, on a structure from that study. Whatever that state's energy, the charges +1 and −1 cross 2.49 eV above the valence-band top and 0.24 eV below the conduction-band bottom, so the donor level is at least that deep. The charge of −1 may not be stable at all, since the state at a charge of 0 may lie lower.", "Counting from the valence-band top, the study from r²SCAN+rVV10's energies, in the same gap, has (+1/0) at 2.24 eV; (0/−1) at 2.41 eV. That study's energy at a charge of 0 isn't plain r²SCAN's, whose self-interaction tends to spread a carrier. The trapped electron's energy is taken from its orbital, as calculated in the same structure without that carrier. Not all of that study's levels are settled.", "At a charge of +1, it has 6 S at 2.76 to 3.10 Å, where Hg had 4 S at 2.36 to 3.20 Å, and lies 0.4 Å off the site, and 2 S atoms have moved 0.7 Å towards the defect's site. At a charge of +2, with one unpaired electron and 48% of the atoms' spin on three S, it has 6 S at 2.76 to 3.08 Å, where Hg had 4 S at 2.36 to 3.20 Å, and lies 0.3 Å off the site, and 2 S atoms have moved 0.8 Å towards the defect's site. At a charge of −1, it has 6 S at 2.77 to 3.08 Å, where Hg had 2 S at 2.36 Å, and lies 0.4 Å off the site, and 4 S atoms have moved 0.6 to 0.8 Å off their sites.", "With self-interaction taken out, the study in r²SCAN traps an electron 0.49 eV from the conduction-band bottom, at a charge of 0. Methods can differ by half an eV or more on such a carrier, even on one structure.", "Where La has a partly filled d or f shell, its levels are less sure, since its structures and spins come from semilocal functionals, and a hybrid too can misplace such a shell. That near the valence-band top, and at so high a charge, (+2/+1) may not lie in the gap at all, given the error of the correction for the cell's size.", "These further numbers aren't settled. A state at a charge of 0 isn't counted, since a carrier is bound less than in r²SCAN with its self-interaction taken out. If it is counted, then by HSE06's own states, at +2, +1, 0 and −1, the metastable (+1/0) lies 0.01 eV below the conduction-band bottom.", "HSE06 often makes so wide a gap too narrow, by a few tenths of an eV or, in the widest, by over 2 eV, so levels may lie further from one edge or both than is given, and one just inside the true gap may be missed."], "on_the_method": {"known_error": "Twenty donors' levels were 0.13 eV from measured ones on average, but the eight deeper than 0.1 eV were 0.3 off and the worst 1.2."}}, "run_times": {"this_property": ["Our DFT code, r²SCAN single point, 2 runs (18 atoms): 13 s (24 k-points) and 29 s (80 k-points) on 4 vCPUs (Intel Xeon).", "Our DFT code, r²SCAN single point with band energies, 2 runs (18 atoms, 24 k-points): 11 s (bands at 33 k-points) and 16 s (bands at 59 k-points) on 16 vCPUs (Intel Xeon).", "Our DFT code, r²SCAN single point with band energies (18 atoms, 45 k-points, bands at 4 k-points): 19 s on 4 vCPUs (Intel Xeon).", "Our DFT code, HSE06 single point with band energies (18 atoms, 24 k-points, bands at 2 k-points): 3.3 min on 16 vCPUs (Intel Xeon).", "Our DFT code, r²SCAN DFPT Γ-point phonons, permittivity and Born charges with their ground state (18 atoms, 45 k-points, further k-points of its own for the field's response): 2.4 min on 16 vCPUs (Intel Xeon).", "pydefect, finite-size charge corrections, 21 runs: 2 to 4 s each on 4 vCPUs (AMD EPYC), summing to 48 s.", "Its runs, timed or not, include those on the perfect crystal, and the semilocal search for the defect's structures."]}}